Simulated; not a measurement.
{"formula": "La2CoCu3Ge4", "space_group": "P-4m2", "property": "magnetic moments under pressure", "method": {"name": "r²SCAN, from cells of slightly less and more volume with the shape and atoms relaxed, at 0 K", "program": "dft", "known_error": "In our tests of r²SCAN on three strongly magnetic metals, the net moment's fall with pressure was within 12% of the measured one in two of them, but three times too small in YFe₂, and in 29 crystals whose d ln m/d ln V was 1 or more, another meta-GGA found no magnetic order in half, and typically differed by a factor of two in the rest."}, "notes": ["The remaining notes are on the crystal's structure and ground state.", "r²SCAN puts the magnetic metals Cr, Fe and Co too low in energy beside many of their compounds, so one that has been made can seem unstable, most of all where that element is among its competing phases.", "r²SCAN can give a metal moments that are too large, or that the real one lacks, and can choose the wrong order."], "values": {"log_moment_slope_with_log_volume": 0.81, "hydrostatic_bulk_modulus_GPa": 100}, "structure": {"cell": {"a": 4.232, "c": 10.054}, "sites": [["La", "2g", 0, 0.5, 0.2468], ["Co", "1a", 0, 0, 0], ["Cu", "1b", 0.5, 0.5, 0], ["Cu", "2g", 0, 0.5, 0.6278], ["Ge", "1c", 0.5, 0.5, 0.5], ["Ge", "1d", 0, 0, 0.5], ["Ge", "2g", 0, 0.5, 0.8729]], "relaxed_in": "r²SCAN", "starting_structure": "a calculated one from the Alexandria database"}, "ground_state": {"method": "r²SCAN", "program": "dft", "energy_above_hull_meV_per_atom": 42, "magnetic_order": "antiferromagnetic"}, "notes_on_the_results": {"notes": ["With 2% less and more volume (steps of 0.02 in ln V), and the shape and atoms relaxed, in the same magnetic order, the pressure changes by +2.09 and −1.91 GPa, which is a bulk modulus of 100 GPa. Each 1% of volume changes a by 0.35% and c by 0.29%.", "The integral of the spin density's size, which is 0.21 μB per atom, changes by −1.71% when squeezed and by +1.52% when stretched, so d ln m/d ln V is 0.81."]}, "run_times": {"this_property": ["r²SCAN relaxation in a fixed cell, 7 runs (20 atoms, 294 k-points, spin-polarised): from 63 s (2 steps) to 3.8 min (4 steps) on 16 vCPUs, summing to 21 min."]}}